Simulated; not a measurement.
{"formula": "Si2ON2", "space_group": "Cmc2_1", "property": "point defect", "of": {"defect": "In on Si's site"}, "method": {"name": "r²SCAN supercell at one k-point, searched from several starting structures in PBEsol, corrected for its size, and set against HSE06's band edges, with the energies of the states that are stable or nearly so from a larger supercell of 160 atoms", "program": "VASP 6.6.1, with our DFT code for the band edges and the permittivity, and pydefect 0.10.1 for the correction", "known_error": "Twenty-four acceptors' levels were 0.26 eV from measured ones on average, and mostly too deep, and localised holes were up to 0.8 eV too deep; formation energies were 0.5 eV off for Schottky and Frenkel pairs, nearly all in halides, and a like calculation of neutral oxygen vacancies was 0.8 eV off; those tests had no larger supercell, with which 21 acceptors' error fell from 0.22 to 0.16 eV."}, "notes": ["Charges from +1 to −1 were calculated, in a supercell of 80 atoms whose images lie 10.5 Å apart. There, at one mean-value k-point, away from Γ, VASP relaxed 18 defect structures with PBEsol, and then, with r²SCAN, the best at each charge that the defect held. A relaxation stops, often at its first step in the second functional, once it is predicted to gain under 4 meV more in the first or 8 meV in the second, and that gain is counted. One that runs out of steps may have up to 50 meV left. The size correction (after Kumagai and Oba) uses a static permittivity of 5.3 to 6.4 by axis.", "No charge more negative than −1 was calculated, so any level at which this In takes electrons into its own s shell is missing. Only the nearest neighbours are listed, so longer bonds may be left out. HSE06 often makes so wide a gap too narrow, by a few tenths of an eV or, in the widest, by over 2 eV, so levels may lie further from one edge or both than is given, and one just inside the true gap may be missed. The edges' error also passes into the formation energies of charged states, and of those with a shallow or localised carrier.", "The remaining notes are on the crystal's structure and ground state.", "The gap in r²SCAN is typically 20 to 30% too narrow, by our tests."], "caution": "Some of these results are doubtful; see the notes after them.", "values": {"host_band_gap_eV": 6.61, "stable_charges": [0, -1], "further_charges_may_be_stable": true, "transition_levels": [{"charges": "0/-1", "above_valence_band_eV": 1.46, "below_conduction_band_eV": 5.15, "kind": "hole localised at the defect"}], "formation_energy_with_fermi_level_at_valence_band_top_eV": {"0": 4.62, "-1": 6.07}, "formation_energy_with_fermi_level_in_mid_gap_eV": 2.77, "growth_for_these_energies": {"favours_the_defect": "most", "chemical_potentials_from_elements_at_0_K_eV": {"In": 0.0, "Si": -1.71}, "in_equilibrium_with": ["elemental In", "N₂ gas at 1000 K and 1 bar", "solid SiO₂ from the Materials Project"]}, "unpaired_electrons": {"0": 1, "-1": 0}, "capture_of_a_carrier": {"charge_before": 0, "captures": "electron", "zero_phonon_line_eV": 5.15, "relaxation_energy_eV": 1.02, "mean_phonon_energy_meV": 88, "huang_rhys_factor": 11.5, "classical_barrier_to_nonradiative_capture_eV": 4.21, "emission_peak_if_radiative_eV": 4.13, "emission_width_at_300_K_eV": 0.73}}, "structure": {"cell": {"a": 8.885, "b": 5.501, "c": 4.856}, "sites": [["Si", "8b", 0.1768, 0.1506, 0], ["O", "4a", 0, 0.2108, 0.0513], ["N", "8b", 0.2183, 0.1241, 0.6552]], "relaxed_in": "r²SCAN", "starting_structure": "a measured one from the Crystallography Open Database"}, "ground_state": {"method": "r²SCAN", "program": "our DFT code", "energy_above_hull_meV_per_atom": 0, "magnetic_order": "none"}, "notes_on_the_results": {"notes": ["Aligned by the mean electrostatic potential, HSE06's valence-band top lies 0.71 eV below r²SCAN's, and its conduction-band bottom 0.27 eV above r²SCAN's, whose gap is 5.63 eV with the supercell's settings. Unless it is said below, a deep level stays put while those edges move, so its depth changes by that edge's shift.", "With r²SCAN, VASP also relaxed the states that are stable or nearly so in a larger supercell, of 160 atoms whose images lie 13.2 Å apart, and corrected them likewise. That changed their energies by −0.07 eV at 0 with the hole trapped and −0.12 eV at −1. The results include those changes, while the structures, the relaxation that follows a capture and any other state's energy are the first cell's. Counting from the valence-band top, the first cell alone gave (0/−1) at 1.50 eV. A still larger cell might move the formation energy by up to as much again, either way.", "At the level (0/−1) the hole is localised on a single N (one with 1 In and 2 Si neighbours). Its energy is taken from the orbital that it empties, in the distorted cell with that orbital filled, since r²SCAN would spread it out, and moves with the valence-band top from r²SCAN to HSE06. It isn't known whether the defect can turn positive, since no starting structure put a second hole into the first one's distortion.", "At a charge of −1, it has 1 O at 1.96 Å and 3 N at 2.01 to 2.05 Å, where Si had 1 O at 1.62 Å and 3 N at 1.72 Å. At a charge of 0 the defect has the localised hole. 73% of its orbital is on one N. The N's 2 bonds to Si, of 1.67 Å, lengthen by 0.07 Å, and its bond to In, of 2.05 Å, lengthens by 0.11 Å.", "At a charge of 0 the defect can capture an electron from the conduction-band bottom, which frees 5.15 eV. The atoms then move, by 2.2 amu^½ Å in mass-weighted distance, and give 1.02 eV to phonons, so the emission peaks at 4.13 eV. Of that relaxation, 0.30 eV is the correction for the cell's size, mostly for the ions' polarisation beyond it. The motion and its forces are only those within the cell. By the forces that set off that motion, the phonons' mean energy is 88 meV, and so the Huang–Rhys factor is 12. That makes the band 0.70 eV wide at half its height in the cold, and 0.73 eV at 300 K. The two states' parabolas cross 4.2 eV up, which is the classical barrier to capture without light. Any error in HSE06's gap passes into these energies. Stiff modes rule the phonons' mean energy, so the Huang–Rhys factor is a lower bound. The electron is taken from its band's edge, though by this method it first traps itself in this crystal, by perhaps 0.17 eV, which would lower the zero-phonon line by as much. In our tests in GaN, this method's emission peaks were 0.15 to 0.9 eV too low.", "These further numbers aren't settled. A state at a charge of +1 isn't counted, since this method can't put a further, loosely held hole on the same footing as the trapped first one. If it is counted, then by r²SCAN's own states, at +1, 0 and −1, without the trapped one, (+1/−1) lies 0.33 eV above the valence-band top. A carrier in a wide orbital is counted from its band edge there, and moves with it from r²SCAN to HSE06. The energy of so spread a hole depends on the cell. At its one k-point, the perfect crystal's highest filled level lies 0.10 eV below the valence-band top.", "By this method a hole also traps itself in the perfect crystal, by 0.26 eV, so no more than the rest of its depth binds it to the defect.", "N₂ and O₂ are taken as no richer than at 1000 K and 1 bar, and all else is at 0 K. With the Fermi level less than 0.54 eV below the conduction-band bottom its energy is below zero, so it would form until it had pushed the Fermi level back. The supercell's shape and volume were held, and the strain around this In reaches its images, so the formation energies may be too high or too low.", "The functionals r²SCAN and HSE06 agree that this defect can turn negative (an acceptor level), but not on whether it can also turn positive (a donor level): in r²SCAN it is stable at a charge of 0 and −1; in HSE06 at +1, 0 and −1. A level counts here however deep it is, and needn't dope the crystal. In r²SCAN a state at a disputed charge isn't counted, so that difference may not be real. Further charges may be stable in each. The one level that can be compared is (0/−1): r²SCAN and HSE06 put it 22% and 12% of the way up their gaps, and differ by 10% of the gap. These results aren't independent: the hybrid starts from r²SCAN's structures and spins and tries no other charge, and r²SCAN takes HSE06's band edges. The defect wasn't calculated in DD-RSH-CAM.", "Across a series of dopants on Si's site in this crystal, r²SCAN, HSE06 and DD-RSH-CAM mostly agree on the trend of the levels that all three give as values. Among 9 dopants, 36 pairs of those levels have the same charges and lie at least 5% of the gap apart in some functional, and all three put 34 of these pairs in the same order. That leaves out any level that one of them doesn't settle, on which they may agree less. On whether a dopant can turn positive, negative, both or neither anywhere in the gap, they agree for 6 of the 7 whose stable charges all three give."]}, "run_times": {"this_property": ["Our DFT code, r²SCAN single point (10 atoms, 72 k-points): 4 s on 4 vCPUs (AMD EPYC).", "Our DFT code, HSE06 single point with band energies (10 atoms, 60 k-points, bands at 2 k-points): 28 s on 16 vCPUs (AMD EPYC).", "Our DFT code, r²SCAN single point with band energies (10 atoms, 180 k-points, bands at 4 k-points): 5 s on 4 vCPUs (AMD EPYC).", "Our DFT code, r²SCAN DFPT Γ-point phonons, permittivity and Born charges with their ground state (10 atoms, 72 k-points, further k-points of its own for the field's response): 14 s on 16 vCPUs (AMD EPYC).", "pydefect, finite-size charge corrections, 29 runs: 1 to 4 s each on 4 vCPUs (AMD EPYC), summing to 69 s.", "Its runs, timed or not, include those on the perfect crystal, and any on an element, but not those behind its hull of competing phases."]}}